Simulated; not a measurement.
{"formula": "ZrMo2O8", "space_group": "C2/m", "property": "Bader charges", "method": {"name": "r²SCAN+rVV10, with Bader's analysis of the density", "program": "our DFT code", "known_error": "In our tests on over 100 crystals, our DFT code's and VASP's mean charges of an element differed by 0.01 e in the median, and by about 0.3 e at most, in perchlorates, where our DFT code's match a calculation with all the electrons."}, "notes": ["Sites are numbered by element in the order of the structure's list, and are given only where an element's atoms differ by 0.05 e or more.", "A Bader charge is not an oxidation state: in a salt it's usually smaller, and in an alloy it also counts how the atoms share the space.", "Our own script averages the atoms' charges, and gives any maximum of the density on a bond between two like atoms of a non-metal or metalloid to those atoms.", "The remaining notes are on the crystal's structure and ground state.", "In a wide-gap oxide of Ti, V, Nb, Ta, Mo or W, the gap in r²SCAN+rVV10 is typically 0 to 15% below the measured edge of absorption, by our tests."], "caution": "The crystal's structure or ground state is in some doubt; see the notes after the results.", "values": {"mean_charges_e": {"Zr": 2.78, "Mo": 2.78, "O": -1.04}, "charges_of_unlike_sites_e": {"O1": -1.07, "O2": -0.92, "O3": -1.09}, "mean_basin_volumes_Å3": {"Zr": 10.2, "Mo": 10.4, "O": 15.8}}, "structure": {"cell": {"a": 9.713, "b": 6.024, "c": 5.384, "beta": 94.35}, "sites": [["Zr", "2a", 0, 0, 0], ["Mo", "4i", 0.3452, 0, 0.3171], ["O", "4i", 0.1612, 0, 0.2839], ["O", "4i", 0.3882, 0, 0.6324], ["O", "8j", 0.107, 0.2446, 0.8243]], "relaxed_in": "r²SCAN+rVV10", "starting_structure": "a calculated one from the Materials Project"}, "ground_state": {"method": "r²SCAN+rVV10", "program": "our DFT code", "energy_above_hull_meV_per_atom": 26, "magnetic_order": "none"}, "notes_on_the_results": {"notes": ["The remaining notes are on the crystal's structure and ground state.", "The crystal's relaxation moved far from the starting structure.", "The crystal lies 26 meV per atom above another structure of this formula, a measured one (COD 1540280) in space group C2/c."]}, "run_times": {"this_property": ["Our DFT code, r²SCAN+rVV10 single point with Bader charges (11 atoms, 240 k-points): 5 s on 16 vCPUs (AMD EPYC)."]}}